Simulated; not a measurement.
{"formula": "Ag(C2H6N2S)(CN)", "space_group": "P-1", "property": "infrared spectrum", "method": {"name": "r²SCAN+rVV10, from the harmonic vibrations at Γ and the Born charges, with the response to a field in r²SCAN", "program": "dft", "known_error": "In our tests of r²SCAN on 200 measured infrared and Raman lines of 41 crystals, half of the frequencies were within 1.6% and nine in ten within 7%, soft ones worst, but no intensity was compared with a measurement."}, "notes": ["By symmetry, the optical modes are 42Ag, seen in Raman spectra alone; and 39Au, seen in infrared spectra alone.", "Only a few kinds of bond are examined in naming a mode's motion, so it may also stretch others.", "The lines are at their harmonic, transverse frequencies. Stability away from Γ wasn't calculated. Intensities are areas, averaged over directions and for a mole of the formula as it's written. A relative one has the largest as 100, and is null where symmetry forbids the line. Only the main shares of the kinetic energy are given.", "Harmonic stretches of bonds to H lie several per cent above the real ones.", "The remaining notes are on the crystal's structure and ground state.", "r²SCAN+rVV10 puts Cu's and Ag's filled d levels too high, so such a compound's gap is typically 0.6 to 1.1 eV too narrow, and can close."], "caution": "Some of these results are doubtful; see the notes after them.", "structure": {"cell": {"a": 3.979, "b": 9.26, "c": 9.59, "alpha": 115.69, "beta": 98.68, "gamma": 94.2}, "sites": [["Ag", "2i", 0.2078, 0.1416, 0.0207], ["C", "2i", 0.1232, 0.1192, 0.2231], ["C", "2i", 0.3102, 0.5852, 0.3804], ["C", "2i", 0.4184, 0.7202, 0.217], ["N", "2i", 0.0903, 0.1186, 0.3416], ["N", "2i", 0.2546, 0.6018, 0.2357], ["N", "2i", 0.3623, 0.1614, 0.6632], ["H", "2i", 0.1526, 0.473, 0.3578], ["H", "2i", 0.0964, 0.5115, 0.1385], ["H", "2i", 0.2401, 0.6876, 0.4776], ["H", "2i", 0.2428, 0.0701, 0.6786], ["H", "2i", 0.2993, 0.1577, 0.5541], ["H", "2i", 0.5798, 0.577, 0.4156], ["S", "2i", 0.3329, 0.7119, 0.0309]], "relaxed_in": "r²SCAN+rVV10", "starting_structure": "a measured one from the Crystallography Open Database"}, "values": {"infrared_active_lines": 39, "strongest_line_cm-1": 3292, "its_intensity_km_per_mol": 1997, "total_intensity_km_per_mol": 6666, "highest_polar_longitudinal_frequency_cm-1": 3483, "lines": [{"frequency_cm-1": 21, "symmetry": "Ag", "relative_intensity": null, "raman_active": true, "kinetic_energy": "Ag 84%"}, {"frequency_cm-1": 36, "symmetry": "Au", "relative_intensity": 0, "raman_active": false, "kinetic_energy": "Ag 34%, N 28%, C 25%"}, {"frequency_cm-1": 56, "symmetry": "Ag", "relative_intensity": null, "raman_active": true, "kinetic_energy": "C 44%, N 35%"}, {"frequency_cm-1": 58, "symmetry": "Ag", "relative_intensity": null, "raman_active": true, "kinetic_energy": "Ag 83%"}, {"frequency_cm-1": 63, "symmetry": "Au", "relative_intensity": 0, "raman_active": false, "kinetic_energy": "Ag 42%, N 31%, C 16%"}, {"frequency_cm-1": 72, "symmetry": "Ag", "relative_intensity": null, "raman_active": true, "kinetic_energy": "Ag 44%, N 24%, S 16%"}, {"frequency_cm-1": 93, "symmetry": "Ag", "relative_intensity": null, "raman_active": true, "kinetic_energy": "N 57%, C 19%"}, {"frequency_cm-1": 100, "symmetry": "Au", "relative_intensity": 1, "raman_active": false, "kinetic_energy": "N 45%, C 37%"}, {"frequency_cm-1": 108, "symmetry": "Au", "relative_intensity": 0, "raman_active": false, "kinetic_energy": "S 41%, N 23%, C 18%"}, {"frequency_cm-1": 110, "symmetry": "Ag", "relative_intensity": null, "raman_active": true, "kinetic_energy": "N 34%, C 27%, S 24%"}, {"frequency_cm-1": 121, "symmetry": "Ag", "relative_intensity": null, "raman_active": true, "kinetic_energy": "C 37%, N 36%, H 16%"}, {"frequency_cm-1": 125, "symmetry": "Au", "relative_intensity": 0, "raman_active": false, "kinetic_energy": "N 39%, C 34%"}, {"frequency_cm-1": 134, "symmetry": "Ag", "relative_intensity": null, "raman_active": true, "kinetic_energy": "N 50%, C 22%"}, {"frequency_cm-1": 137, "symmetry": "Au", "relative_intensity": 0, "raman_active": false, "kinetic_energy": "N 40%, C 26%, S 17%"}, {"frequency_cm-1": 146, "symmetry": "Ag", "relative_intensity": null, "raman_active": true, "kinetic_energy": "S 38%, Ag 23%, N 22%"}, {"frequency_cm-1": 154, "symmetry": "Ag", "relative_intensity": null, "raman_active": true, "kinetic_energy": "N 67%"}, {"frequency_cm-1": 157, "symmetry": "Au", "relative_intensity": 0, "raman_active": false, "kinetic_energy": "C 37%, N 34%"}, {"frequency_cm-1": 174, "symmetry": "Ag", "relative_intensity": null, "raman_active": true, "kinetic_energy": "N 56%, S 17%"}, {"frequency_cm-1": 176, "symmetry": "Au", "relative_intensity": 0, "raman_active": false, "kinetic_energy": "C 39%, N 33%"}, {"frequency_cm-1": 179, "symmetry": "Au", "relative_intensity": 2, "raman_active": false, "kinetic_energy": "N 76%"}, {"frequency_cm-1": 191, "symmetry": "Au", "relative_intensity": 0, "raman_active": false, "kinetic_energy": "S 33%, N 22%, C 22%"}, {"frequency_cm-1": 201, "symmetry": "Ag", "relative_intensity": null, "raman_active": true, "kinetic_energy": "S 31%, C 22%, N 22%"}, {"frequency_cm-1": 219, "symmetry": "Au", "relative_intensity": 0, "raman_active": false, "kinetic_energy": "H 96%"}, {"frequency_cm-1": 226, "symmetry": "Ag", "relative_intensity": null, "raman_active": true, "kinetic_energy": "H 92%"}, {"frequency_cm-1": 236, "symmetry": "Ag", "relative_intensity": null, "raman_active": true, "kinetic_energy": "C 72%, N 22%"}, {"frequency_cm-1": 251, "symmetry": "Au", "relative_intensity": 0, "raman_active": false, "kinetic_energy": "C 74%, N 22%"}, {"frequency_cm-1": 254, "symmetry": "Ag", "relative_intensity": null, "raman_active": true, "kinetic_energy": "C 81%, N 15%"}, {"frequency_cm-1": 297, "symmetry": "Au", "relative_intensity": 1, "raman_active": false, "kinetic_energy": "N 36%, C 32%, H 16%"}, {"frequency_cm-1": 298, "symmetry": "Ag", "relative_intensity": null, "raman_active": true, "kinetic_energy": "N 31%, C 27%, S 21%"}, {"frequency_cm-1": 337, "symmetry": "Au", "relative_intensity": 2, "raman_active": false, "kinetic_energy": "N 43%, C 31%"}, {"frequency_cm-1": 343, "symmetry": "Ag", "relative_intensity": null, "raman_active": true, "kinetic_energy": "N 46%, C 40%"}, {"frequency_cm-1": 416, "symmetry": "Ag", "relative_intensity": null, "raman_active": true, "kinetic_energy": "N 35%, S 27%, C 21%"}, {"frequency_cm-1": 417, "symmetry": "Au", "relative_intensity": 0, "raman_active": false, "kinetic_energy": "N 33%, S 31%, C 23%"}, {"frequency_cm-1": 502, "symmetry": "Ag", "relative_intensity": null, "raman_active": true, "kinetic_energy": "S 47%, N 26%, H 15%"}, {"frequency_cm-1": 505, "symmetry": "Au", "relative_intensity": 2, "raman_active": false, "kinetic_energy": "S 48%, N 26%"}, {"frequency_cm-1": 564, "symmetry": "Ag", "relative_intensity": null, "raman_active": true, "kinetic_energy": "H 87%"}, {"frequency_cm-1": 587, "symmetry": "Au", "relative_intensity": 6, "raman_active": false, "kinetic_energy": "H 64%, C 20%, N 15%"}, {"frequency_cm-1": 600, "symmetry": "Au", "relative_intensity": 4, "raman_active": false, "kinetic_energy": "H 56%, C 26%, N 17%"}, {"frequency_cm-1": 604, "symmetry": "Ag", "relative_intensity": null, "raman_active": true, "kinetic_energy": "C 56%, H 23%, N 19%"}, {"frequency_cm-1": 658, "symmetry": "Au", "relative_intensity": 11, "raman_active": false, "kinetic_energy": "H 72%, C 25%"}, {"frequency_cm-1": 677, "symmetry": "Ag", "relative_intensity": null, "raman_active": true, "kinetic_energy": "H 79%, C 17%"}, {"frequency_cm-1": 745, "symmetry": "Ag", "relative_intensity": null, "raman_active": true, "kinetic_energy": "H 90%"}, {"frequency_cm-1": 748, "symmetry": "Au", "relative_intensity": 1, "raman_active": false, "kinetic_energy": "H 89%"}, {"frequency_cm-1": 785, "symmetry": "Ag", "relative_intensity": null, "raman_active": true, "kinetic_energy": "N 37%, H 30%, C 22%"}, {"frequency_cm-1": 788, "symmetry": "Au", "relative_intensity": 5, "raman_active": false, "kinetic_energy": "N 39%, H 29%, C 22%"}, {"frequency_cm-1": 996, "symmetry": "Ag", "relative_intensity": null, "raman_active": true, "kinetic_energy": "H 40%, C 35%, N 25%"}, {"frequency_cm-1": 1003, "symmetry": "Au", "relative_intensity": 0, "raman_active": false, "kinetic_energy": "H 37%, C 37%, N 25%"}, {"frequency_cm-1": 1135, "symmetry": "Ag", "relative_intensity": null, "raman_active": true, "kinetic_energy": "H 74%, C 19%"}, {"frequency_cm-1": 1135, "symmetry": "Au", "relative_intensity": 0, "raman_active": false, "kinetic_energy": "H 75%, C 19%"}, {"frequency_cm-1": 1145, "symmetry": "Ag", "relative_intensity": null, "raman_active": true, "kinetic_energy": "H 45%, N 34%, C 21%"}, {"frequency_cm-1": 1157, "symmetry": "Au", "relative_intensity": 4, "raman_active": false, "kinetic_energy": "H 45%, N 37%, C 18%"}, {"frequency_cm-1": 1185, "symmetry": "Ag", "relative_intensity": null, "raman_active": true, "kinetic_energy": "H 61%, N 23%, C 16%"}, {"frequency_cm-1": 1192, "symmetry": "Au", "relative_intensity": 2, "raman_active": false, "kinetic_energy": "H 61%, N 24%, C 16%"}, {"frequency_cm-1": 1320, "symmetry": "Au", "relative_intensity": 9, "raman_active": false, "kinetic_energy": "H 46%, C 41%"}, {"frequency_cm-1": 1323, "symmetry": "Ag", "relative_intensity": null, "raman_active": true, "kinetic_energy": "C 44%, H 40%"}, {"frequency_cm-1": 1445, "symmetry": "Au", "relative_intensity": 2, "raman_active": false, "kinetic_energy": "H 80%, C 19%"}, {"frequency_cm-1": 1447, "symmetry": "Ag", "relative_intensity": null, "raman_active": true, "kinetic_energy": "H 79%, C 19%"}, {"frequency_cm-1": 1470, "symmetry": "Ag", "relative_intensity": null, "raman_active": true, "kinetic_energy": "H 96%"}, {"frequency_cm-1": 1474, "symmetry": "Au", "relative_intensity": 2, "raman_active": false, "kinetic_energy": "H 97%"}, {"frequency_cm-1": 1490, "symmetry": "Au", "relative_intensity": 1, "raman_active": false, "kinetic_energy": "H 95%"}, {"frequency_cm-1": 1495, "symmetry": "Ag", "relative_intensity": null, "raman_active": true, "kinetic_energy": "H 95%"}, {"frequency_cm-1": 1545, "symmetry": "Au", "relative_intensity": 2, "raman_active": false, "kinetic_energy": "H 61%, C 31%"}, {"frequency_cm-1": 1552, "symmetry": "Ag", "relative_intensity": null, "raman_active": true, "kinetic_energy": "H 70%, C 20%"}, {"frequency_cm-1": 1594, "symmetry": "Ag", "relative_intensity": null, "raman_active": true, "kinetic_energy": "C 42%, N 31%, H 28%"}, {"frequency_cm-1": 1602, "symmetry": "Au", "relative_intensity": 28, "raman_active": false, "kinetic_energy": "C 39%, N 36%, H 25%"}, {"frequency_cm-1": 1658, "symmetry": "Au", "relative_intensity": 20, "raman_active": false, "kinetic_energy": "H 75%, N 19%"}, {"frequency_cm-1": 1694, "symmetry": "Ag", "relative_intensity": null, "raman_active": true, "kinetic_energy": "H 70%, N 20%"}, {"frequency_cm-1": 2156, "symmetry": "Au", "relative_intensity": 10, "raman_active": false, "kinetic_energy": "C 55%, N 45%"}, {"frequency_cm-1": 2159, "symmetry": "Ag", "relative_intensity": null, "raman_active": true, "kinetic_energy": "C 55%, N 45%"}, {"frequency_cm-1": 3006, "symmetry": "Au", "relative_intensity": 2, "raman_active": false, "kinetic_energy": "H 97%"}, {"frequency_cm-1": 3008, "symmetry": "Ag", "relative_intensity": null, "raman_active": true, "kinetic_energy": "H 97%"}, {"frequency_cm-1": 3075, "symmetry": "Au", "relative_intensity": 0, "raman_active": false, "kinetic_energy": "H 91%"}, {"frequency_cm-1": 3076, "symmetry": "Ag", "relative_intensity": null, "raman_active": true, "kinetic_energy": "H 91%"}, {"frequency_cm-1": 3116, "symmetry": "Ag", "relative_intensity": null, "raman_active": true, "kinetic_energy": "H 91%"}, {"frequency_cm-1": 3116, "symmetry": "Au", "relative_intensity": 0, "raman_active": false, "kinetic_energy": "H 91%"}, {"frequency_cm-1": 3292, "symmetry": "Au", "relative_intensity": 100, "raman_active": false, "kinetic_energy": "H 95%", "motion": "stretches N–H"}, {"frequency_cm-1": 3303, "symmetry": "Ag", "relative_intensity": null, "raman_active": true, "kinetic_energy": "H 95%", "motion": "stretches N–H"}, {"frequency_cm-1": 3401, "symmetry": "Ag", "relative_intensity": null, "raman_active": true, "kinetic_energy": "H 93%", "motion": "stretches N–H"}, {"frequency_cm-1": 3412, "symmetry": "Au", "relative_intensity": 63, "raman_active": false, "kinetic_energy": "H 93%", "motion": "stretches N–H"}, {"frequency_cm-1": 3455, "symmetry": "Ag", "relative_intensity": null, "raman_active": true, "kinetic_energy": "H 91%", "motion": "stretches N–H"}, {"frequency_cm-1": 3469, "symmetry": "Au", "relative_intensity": 48, "raman_active": false, "kinetic_energy": "H 91%", "motion": "stretches N–H"}]}, "ground_state": {"method": "r²SCAN+rVV10", "program": "dft", "energy_above_hull_meV_per_atom": 170, "magnetic_order": "none"}, "notes_on_the_results": {"notes": ["The Born charges, as means over directions and each element's atoms, are 0.68 for Ag, 0.56 for C, −1.10 for N, 0.29 for H and −0.82 for S. A line's dipole needn't follow from the mean Born charges, since their principal values run from 0.32 to 1.02 for Ag, from −0.52 to 2.27 for C, from −2.11 to −0.40 for N, from −0.16 to 1.40 for H and from −1.33 to −0.50 for S.", "The lowest vibration at Γ, at 21 cm⁻¹, is too near zero to tell whether the crystal would distort.", "The remaining notes are on the crystal's structure and ground state.", "Its volume ends 7% smaller than in the measured structure from which it began. The calculation leaves out thermal and zero-point expansion."]}, "run_times": {"this_property": ["r²SCAN+rVV10 finite-difference Γ-point phonons with their ground state (28 atoms, 40 k-points): 10 min on 16 vCPUs (Intel Xeon).", "r²SCAN DFPT permittivity and Born charges with their ground state (28 atoms, 40 k-points, further k-points of its own for the field's response): 46 s on 16 vCPUs (Intel Xeon).", "Together these used 3.0 vCPU-hours."]}}